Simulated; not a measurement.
{"formula": "PrNd2Pm3N6", "space_group": "C2/m", "property": "refractive index and optical absorption", "method": {"name": "r²SCAN by independent particles, moved to HSE06's gap, without excitons, local fields, phonons or spin–orbit coupling", "program": "our DFT code", "known_error": "We have no test with 4f electrons held in the core, and in our tests on 54 other crystals with direct gaps over 1.2 eV, it missed the refractive index measured below the gap by 3% on average."}, "notes": ["The onsets share the error of HSE06's gap. In our tests on six semiconductors with 4f electrons in the core, HSE06's gap was narrower than the measured one, mostly an edge of absorption, by 0.35 eV on average and by up to 0.6.", "Coordinates of k are in the reciprocal axes of the conventional cell.", "The remaining notes are on the crystal's structure and ground state.", "Pr, Nd and Pm are calculated as trivalent, with their 4f electrons held in the core, so those moments and levels are left out. Their PAW files are pslibrary's, regenerated with an added f projector that was set by agreement with VASP."], "caution": "The crystal's structure or ground state is in some doubt; see the notes after the results.", "structure": {"cell": {"a": 15.839, "b": 3.634, "c": 7.268, "beta": 103.27}, "sites": [["Pr", "2a", 0, 0, 0], ["Nd", "4i", 0.3331, 0, 0.6661], ["Pm", "2c", 0, 0, 0.5], ["Pm", "4i", 0.3329, 0, 0.167], ["N", "4i", 0.1665, 0, 0.5847], ["N", "4i", 0.1681, 0, 0.0827], ["N", "4i", 0.4996, 0, 0.2534]], "relaxed_in": "r²SCAN", "starting_structure": "a calculated one from the Alexandria database"}, "values": {"refractive_index_at_long_wavelengths": 3.7, "electronic_permittivity": 13.7, "refractive_index_at_589_nm": 2.69, "birefringence_at_long_wavelengths": 0.005, "birefringence_at_589_nm": 0.003, "abbe_number": null, "onset_of_direct_absorption_at_1_per_μm_eV": 0.73, "onset_above_band_gap_eV": 0.15, "onset_of_direct_absorption_at_10_per_μm_eV": 0.8, "direct_absorption_at_589_nm_per_μm": 24, "efficiency_of_an_ideal_solar_cell_0.5_μm_thick_by_direct_absorption_percent": 17.1}, "ground_state": {"method": "r²SCAN", "program": "our DFT code", "energy_above_hull_meV_per_atom": 1, "magnetic_order_without_4f_moments": "none"}, "notes_on_the_results": {"notes": ["Every transition is moved up by 0.49 eV, which makes the least direct gap 0.73 eV, as in HSE06. The band gap in HSE06 is 0.58 eV, and without phonons nothing is absorbed between the two.", "The transition across r²SCAN's least direct gap, at the zone-boundary point k = (1, 0, 0), is allowed: its Kane energy 2|p|²/m is 2.44 eV, as a mean over polarisations. That is summed over the 2 transitions within about 0.03 eV of the lowest.", "Up to 8 eV, the mean ε₂, smoothed by 0.1 eV, has a peak of 11 at 1.0 eV.", "Light of 589 nm lies above the direct gap, so the index there is the real part of a complex one, which we haven't tested and which can change fast with the wavelength. The mean index doesn't rise from 656 nm to 486, where it is 2.78 and 2.58, so it has no Abbe number.", "Sunlight (AM1.5G) offers 63.0 mA/cm² above the band gap of 0.58 eV, of which a film 500 nm thick on a mirror, with no reflection at its front, absorbs 58.9 by direct transitions. With only the radiative loss of a perfect absorber with that gap, a film's efficiency would be 17.1%. That is as uncertain as the absorption near the edge.", "The shift exceeds the gap that it corrects, so the strength of the absorption near the edge is uncertain. The 4f electrons of Pr, Nd and Pm are held in the core, so every transition from or to them is missing, and the real crystal can absorb light below these onsets.", "The remaining notes are on the crystal's structure and ground state.", "In r²SCAN, a gap as narrow as this crystal's is often half the real one, or less."]}, "run_times": {"this_property": ["Our DFT code, HSE06 single point with band energies, 4 runs (12 atoms, 80 k-points): from 4.0 min (bands at 2 k-points) to 6.8 min (bands at 10 k-points) on 16 vCPUs (Intel Xeon), summing to 22 min.", "Our DFT code, r²SCAN single point with independent-particle optics (12 atoms, 160 k-points, 72 empty bands, k·p interpolation between the k-points): 8.9 min on 16 vCPUs (Intel Xeon).", "Our DFT code, r²SCAN single point with independent-particle optics (12 atoms, 160 k-points, 1 k-point for the optics, 45 empty bands): 34 s on 4 vCPUs (Intel Xeon).", "Together these used 8.3 vCPU-hours."]}}